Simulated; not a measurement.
{"formula": "SrAu2Al2", "space_group": "I4/mmm", "property": "optical response and colour of a metal", "method": {"name": "r²SCAN", "program": "dft", "known_error": "In our tests on 21 metals, its reflectance near 633 nm missed the measured one by 4 percentage points in the median, but by 19 to 28 in copper, TiN and AuAl₂, and in an earlier test by 38 in VN."}, "notes": ["The spectrum is that of independent particles, without local fields or spin–orbit coupling. The free electrons' damping isn't calculated, but taken as 0.1 eV. The transitions between bands are smeared by 0.1 eV, and their lifetimes, which would smooth peaks and dips, are left out.", "A reflectance is a flat surface's at normal incidence, and the colour is that of its mirror reflection in daylight. They and ε are means over polarisations. The film is free-standing and has that mean ε, and the sunlight is AM1.5G. The sphere is far smaller than the wavelength, and a value for a range is a mean over photon energy.", "r²SCAN puts the filled d bands of Au too high, so any transitions from them begin too low, in a true metal by some tenths of an eV.", "The lowest plasmon is taken as the first energy at which ε₁ rises through zero with an ε₂ under 2, or under 5 if that zero is sharp. The strongest peak of energy loss can lie far higher. Over 8 eV ε₁ often grazes zero, so the plasmon can be many eV wide, and another zero could have counted. Its energy hasn't been tested against measurement."], "caution": "The crystal's structure or ground state is in some doubt; see the notes after the results.", "structure": {"cell": {"a": 4.591, "c": 10.326}, "sites": [["Sr", "2a", 0, 0, 0], ["Au", "4d", 0, 0.5, 0.25], ["Al", "4e", 0, 0, 0.3677]], "relaxed_in": "r²SCAN", "starting_structure": "a calculated one from the Open Quantum Materials Database"}, "values": {"unscreened_plasma_energy_of_free_electrons_eV": 6.24, "least_unscreened_plasma_energy_over_polarisations_eV": 5.93, "polarisation_of_plasmon_and_onset": "none, as they are those of the mean ε", "lowest_plasmon_eV": 9.56, "interband_onset_eV": null, "reflectance_percent": {"450 nm": 65, "550 nm": 74, "633 nm": 75, "650 nm": 77}, "permittivity_at_633_nm": {"ε1": -14, "ε2": 10}, "interband_ε2": {"0.5 eV": 66, "0.75 eV": 39, "1 eV": 36, "1.25 eV": 32, "1.5 eV": 20, "2 eV": 9.8, "3 eV": 4.3, "5 eV": 4.1}, "plasmonic_quality_−ε1/ε2_at_633_nm": 1.4, "colour_CIELAB": {"L*": 89, "a*": -3, "b*": 7, "C*": 8}, "sunlight_absorbed_by_an_opaque_piece_percent": 24, "daylight_through_a_10_nm_film_percent": 35, "width_of_hyperbolic_range_eV": 0.0, "absorption_of_a_small_sphere_in_water_um2_per_um3": {"400 to 700 nm": 31, "700 to 1350 nm": 2.9}, "mean_interband_ε2_from_800_to_2500_nm": 37}, "ground_state": {"method": "r²SCAN", "program": "dft", "energy_above_hull_meV_per_atom": 88, "magnetic_order": "none"}, "notes_on_the_results": {"notes": ["The free electrons' plasma energy is 6.24 eV (6.4 across c and 5.9 along c). The mean ε₁ first rises through zero at 4.64 eV, but with an ε₂ of 3.3 that is too damped to count as a plasmon. With such a loss a zero counts only if its width is under a fifth of its energy, and this one's width is 1.86 eV. The lowest zero that is sharp, or has little loss, is the plasmon at 9.56 eV. By axis, the lowest plasmons are: none under 8 eV (a zero at 4.85 eV is too damped) across c and 3.06 eV along c.", "Up to 8 eV, the mean ε₂ of the transitions between bands has a local peak of 5.7 at 5.6 eV. It is already over 1 at 0.3 eV, the lowest energy that is looked at, so no onset is given. A clear window, in which it stays under 1 just above the plasmon, is looked for only where the plasmon lies under 5 eV.", "Between 0.5 and 5 eV, a small sphere of it in water absorbs with its most prominent peak at 4.08 eV, where its cross-section for each volume is 103 μm² per μm³ and ε is −2.5 + 3.3i for the polarisation that absorbs most. The sphere's plasmon needs ε₁ near −3.5 and a small ε₂.", "From 3.07 eV to 3.89 eV, ε₁ is negative for one polarisation and positive for another, and that is the widest of several such stretches. But to count as hyperbolic it has to be larger in size than ε₂ in both, and no such range is 0.05 eV wide. Within that stretch it comes nearest at 3.20 eV, where ε is −5.2 + 5.5i across c and 1.5 + 3.6i along c.", "The remaining notes are on the crystal's structure and ground state.", "The crystal lies 88 meV per atom above another structure of this formula, one from OQMD in space group I4/mmm too but with its atoms arranged differently.", "Another structure of this formula, one from the Materials Project in space group P4/nmm, lies 80 meV per atom below the crystal."]}, "run_times": {"this_property": ["r²SCAN single point with independent-particle optics (5 atoms, 600 k-points, 66 bands, k·p interpolation between the k-points): 27 s on 4 vCPUs (AMD EPYC)."]}}